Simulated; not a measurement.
{"formula": "CsK2B4PO10", "space_group": "P-1", "property": "spin–orbit splittings at the band edges", "method": {"name": "r²SCAN with spin–orbit coupling", "program": "dft", "known_error": "In our tests on 11 semiconductors with no atom heavier than tellurium, r²SCAN's split-off energies were typically 5% under the measured ones (in Carrier and Wei, arXiv:cond-mat/0403409), while its gaps are usually too narrow, and its spin splittings have had only one test against measurement (Sakano et al., arXiv:1205.3005)."}, "notes": ["The bands, and so the gap, were made self-consistent with spin–orbit coupling, with no atom moved.", "The crystal has an inversion, which with time reversal keeps every level twofold, so no band's spins are split.", "Coordinates of k are in the reciprocal axes of the conventional cell.", "The remaining notes are on the crystal's structure and ground state.", "The gap in r²SCAN is typically 20 to 30% too narrow, by our tests."], "values": {"r²SCAN_gap_without_the_coupling_eV": 5.6, "r²SCAN_gap_with_the_coupling_eV": 5.6, "valence_top_at": "near k = (0.25, 0, −0.33)", "conduction_bottom_at": "Γ", "valence_spin_splitting_meV": 0, "valence_spin_splitting_coefficient_α_eV_Å": 0, "conduction_spin_splitting_meV": 0, "conduction_spin_splitting_coefficient_α_eV_Å": 0}, "structure": {"cell": {"a": 6.63, "b": 6.62, "c": 13.255, "alpha": 86.63, "beta": 79.69, "gamma": 60.15}, "sites": [["Cs", "2i", 0.1834, 0.4397, 0.3463], ["K", "2i", 0.221, 0.8224, 0.5951], ["K", "2i", 0.2847, 0.2999, 0.0633], ["B", "2i", 0.1344, 0.814, 0.1429], ["B", "2i", 0.1715, 0.7884, 0.868], ["B", "2i", 0.288, 0.0869, 0.8072], ["B", "2i", 0.4294, 0.3616, 0.835], ["P", "2i", 0.4847, 0.2223, 0.6369], ["O", "2i", 0.0323, 0.251, 0.8285], ["O", "2i", 0.0675, 0.0429, 0.1183], ["O", "2i", 0.2184, 0.568, 0.8892], ["O", "2i", 0.2507, 0.9351, 0.3931], ["O", "2i", 0.3392, 0.8486, 0.8324], ["O", "2i", 0.362, 0.3517, 0.5487], ["O", "2i", 0.3654, 0.0784, 0.6905], ["O", "2i", 0.3626, 0.6475, 0.1375], ["O", "2i", 0.4193, 0.1525, 0.8586], ["O", "2i", 0.4277, 0.4113, 0.7212]], "relaxed_in": "r²SCAN", "starting_structure": "a calculated one from the Open Quantum Materials Database"}, "ground_state": {"method": "r²SCAN", "program": "dft", "energy_above_hull_meV_per_atom": 0, "magnetic_order": "none"}, "notes_on_the_results": {"notes": ["Without the coupling, neither edge is a threefold level that lies clear of the other bands, so no split-off energy is given."]}, "run_times": {"this_property": ["r²SCAN+SOC single point with band energies (36 atoms, 24 k-points, with a search for the band edges over many further k-points): 17 s on 16 vCPUs (AMD EPYC)."]}}